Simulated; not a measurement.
{"formula": "CaP2O6", "space_group": "Cc", "property": "Pockels effect", "method": {"name": "r²SCAN perturbation theory for χ⁽²⁾, the Raman tensors, the Born charges and the vibrations at Γ, in a clamped cell at 0 K and at low optical frequency", "program": "The DFT code, with our own scripts for combining those by Veithen, Gonze and Ghosez's formula", "known_error": "In our tests on ten bulk crystals with gaps over 1.5 eV in r²SCAN, a main entry was typically 16% from the measured one and 0.6 to 1.3 times it, but three or four times off against films of AlN and GaN, and other entries were rougher."}, "notes": ["r is in Voigt's notation, with x along a, y along b and z normal to both. Symmetry gives the entries that aren't listed, and all change sign in the inverted crystal.", "Each largest value is over all polarisations of the light and directions of the field. The field's sense, which isn't given, is the one that makes r positive, and its parts' signs follow that.", "A field E changes the refractive index n by −n³rE/2.", "The electrons' and the ions' parts are given for the six largest entries only.", "The remaining notes are on the crystal's structure and ground state.", "The gap in r²SCAN is typically 20 to 30% too narrow, by our tests."], "values": {"largest_r_pm_per_V": 0.36, "largest_n3r_pm_per_V": 1.41, "largest_n3r_over_the_permittivity_along_the_field_pm_per_V": 0.24, "of_the_largest_r": {"light_polarised": "at θ = 60° from z and φ = 180° from x", "field": "at θ = 42° from z and φ = 0° from x", "electrons_part_pm_per_V": 0.01, "ions_part_pm_per_V": 0.35, "clamped_permittivity_along_the_field": 5.94, "vibrations_that_give_most": [{"frequency_cm-1": 208, "part_pm_per_V": 0.18, "kinetic_energy": "68% on O, 17% on Ca and 15% on P"}]}, "r_pm_per_V": {"r23": 0.25, "r53": 0.23, "r11": -0.19, "r42": -0.19, "r21": -0.16, "r51": 0.13, "r13": -0.11, "r62": -0.1, "r33": 0.07, "r31": 0.05}, "electrons_parts_pm_per_V": {"r23": -0.03, "r53": 0.06, "r11": 0.05, "r42": -0.03, "r21": -0.04, "r51": -0.04}, "ions_parts_pm_per_V": {"r23": 0.28, "r53": 0.17, "r11": -0.24, "r42": -0.16, "r21": -0.12, "r51": 0.16}, "refractive_indices_for_light_polarised": {"at θ = 5° from z and φ = 180° from x": 1.577, "at θ = 85° from z and φ = 0° from x": 1.581, "along b": 1.589}}, "measured": ["Measured on CaP2O6 (phase not stated): refractive index 1.595 (at 589 nm, in the basal plane, uniaxial form)."], "structure": {"cell": {"a": 9.571, "b": 9.497, "c": 10.398, "beta": 93.37}, "sites": [["Ca", "4a", 0, 0.008, 0], ["Ca", "4a", 0.1739, 0.3197, 0.4835], ["P", "4a", 0.1836, 0.3122, 0.9131], ["P", "4a", 0.3776, 0.0138, 0.5965], ["P", "4a", 0.4126, 0.2676, 0.7495], ["P", "4a", 0.4378, 0.2337, 0.2435], ["O", "4a", 0.0275, 0.1778, 0.3404], ["O", "4a", 0.0656, 0.3578, 0.8064], ["O", "4a", 0.1259, 0.215, 0.0074], ["O", "4a", 0.2446, 0.0808, 0.5447], ["O", "4a", 0.26, 0.4433, 0.9535], ["O", "4a", 0.2839, 0.2179, 0.8285], ["O", "4a", 0.3368, 0.1081, 0.1954], ["O", "4a", 0.3612, 0.3631, 0.6422], ["O", "4a", 0.3682, 0.3155, 0.3442], ["O", "4a", 0.4607, 0.1214, 0.6945], ["O", "4a", 0.4809, 0.0404, 0.0087], ["O", "4a", 0.4937, 0.311, 0.1324]], "relaxed_in": "r²SCAN", "starting_structure": "a measured one from the Crystallography Open Database"}, "ground_state": {"method": "r²SCAN", "program": "dft", "energy_above_hull_meV_per_atom": 0, "magnetic_order": "none"}, "notes_on_the_results": {"notes": ["The electrons' response keeps r²SCAN's own gap, which is about 6.5 eV on its k-mesh, though a mesh can miss the band edges. The cell is clamped, as above its acoustic resonances, so the part that a piezoelectric strain adds is left out.", "The product n³r is largest for about the same light and field as r.", "The ratio of n³r to the clamped permittivity along the field is largest for about the same light and field as r."]}, "run_times": {"this_property": ["r²SCAN DFPT Raman tensors and χ⁽²⁾ with their ground state (36 atoms, 18 k-points, further k-points of its own for the field's response): 3.4 min on 16 vCPUs (Intel Xeon).", "r²SCAN DFPT Γ-point phonons, permittivity and Born charges with their ground state (36 atoms, 24 k-points, further k-points of its own for the field's response): 7 s on one H100 GPU.", "Together these used 55 vCPU-minutes and 7 s of an H100."]}}